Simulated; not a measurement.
{"formula": "TlHgCl3", "space_group": "Pnma", "property": "the gap, split-off energies, and Rashba and valley splittings of an insulator", "method": {"name": "a study of the band edges with spin–orbit coupling, starting from the crystal as relaxed in r²SCAN+rVV10", "program": "dft", "settings": {"functional": "r2SCAN"}, "run_in": "r²SCAN with spin–orbit coupling", "as_run": ["The DFT code calculated the crystal again in r²SCAN with spin–orbit coupling, self-consistently and with no atom moved."], "in_general": "The DFT code finds the band edges self-consistently with spin–orbit coupling, on the ground state's structure. A Rashba or other linear coefficient is half the slope at which the spins' branches part, from where time reversal joins them. In r²SCAN, split-off energies lie typically 5% under the measurements in Carrier and Wei (arXiv:cond-mat/0403409). One giant Rashba splitting matches Sakano's photoemission (arXiv:1205.3005). The gaps are too narrow. The DFT code gives the levels and spins. Our own scripts take their differences and slopes, and take the crystal field out of a split-off energy by Hopfield's model."}, "notes": ["The DFT code calculated the crystal again in r²SCAN with spin–orbit coupling, self-consistently and with no atom moved.", "The crystal has an inversion, which with time reversal keeps every level twofold, so no band's spins are split."], "values": {"band_gap_with_spin–orbit_coupling_in_r²SCAN_in_eV": 2.75, "split-off_energy_of_the_valence_edge_in_r²SCAN_in_eV": null, "spin_splitting_at_the_valence_edge_in_r²SCAN_in_meV": 0, "linear_coefficient_of_the_valence_edge's_spin_splitting_in_r²SCAN_in_eV_Å": 0, "share_of_Rashba's_pattern_in_the_valence_edge's_spins_in_r²SCAN_in_%": 0, "share_of_the_valence_edge's_spins_on_one_axis_in_r²SCAN_in_%": null, "overall_share_of_the_valence_edge's_spins_on_one_axis_in_r²SCAN_in_%": null, "split-off_energy_of_the_conduction_edge_in_r²SCAN_in_eV": null, "spin_splitting_at_the_conduction_edge_in_r²SCAN_in_meV": 0, "linear_coefficient_of_the_conduction_edge's_spin_splitting_in_r²SCAN_in_eV_Å": 0, "share_of_Rashba's_pattern_in_the_conduction_edge's_spins_in_r²SCAN_in_%": 0, "share_of_the_conduction_edge's_spins_on_one_axis_in_r²SCAN_in_%": null, "overall_share_of_the_conduction_edge's_spins_on_one_axis_in_r²SCAN_in_%": null, "valley_splitting_of_the_valence_edge_in_r²SCAN_in_meV": 0}, "structure": {"cell": {"a": 8.911, "b": 4.275, "c": 14.072}, "sites": [["Tl", "4c", 0.0601, 0.25, 0.1704], ["Hg", "4c", 0.3268, 0.25, 0.95], ["Cl", "4c", 0.2201, 0.25, 0.7909], ["Cl", "4c", 0.3441, 0.25, 0.5134], ["Cl", "4c", 0.4594, 0.25, 0.1044]], "relaxed_in": "r²SCAN+rVV10", "starting_structure": "a calculated one from the Materials Project"}, "notes_on_the_results": {"notes": ["Band gap with the coupling: 2.75 eV, indirect, from a point near k = (0, 0, 0.33) to the zone-boundary point k = (0, 0, 0.5), against 2.79 eV without it. At the conduction edge's k-point the direct gap is only 6.2 meV wider. Here k is in the reciprocal axes of the conventional cell.", "Without the coupling, neither edge is a threefold level that lies clear of the other bands, so no split-off energy is given."]}, "run_times": {"this_calculation": ["r²SCAN single point, 2 runs (20 atoms): 16 s (16 k-points) and 35 s (72 k-points) on 4 vCPUs (AMD EPYC).", "r²SCAN single point with band energies (20 atoms, 16 k-points, bands at 60 k-points): 21 s on 16 vCPUs (AMD EPYC).", "r²SCAN single point with band energies, 2 runs (20 atoms, 16 k-points): 20 s (bands at 9 k-points) and 25 s (bands at 17 k-points) on 4 vCPUs (AMD EPYC).", "r²SCAN+SOC single point with band energies (20 atoms, 16 k-points, with a search for the band edges over many further k-points): 29 s on 16 vCPUs (AMD EPYC).", "Together these used 20 vCPU-minutes."]}}